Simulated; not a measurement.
{"formula": "Ac2O2(O2)", "space_group": "C2/m", "property": "relaxed structure and formation energy", "method": {"name": "r²SCAN", "program": "dft", "known_error": "On oxides and halides in our tests, it missed measured formation enthalpies by 0.07 eV per atom and volumes by 1% on average."}, "notes": ["A learned potential took the relaxation's first steps, and DFT finished it. No distortion of lower symmetry was looked for, except any that an order of spins or orbitals brings, so the crystal may be unstable against one.", "The values with spin–orbit coupling rest on a further run, with no atom moved. All the others leave it out.", "The hull is built from a list of measured and predicted phases of these elements, in the same method. Most of those were relaxed by a learned potential and then loosely by DFT, which in a few left the potential's cell as it was.", "A label such as O1 counts that element's sites, in the structure's order.", "The formation energy is relative to fcc Ac and O₂ molecules.", "Actinium has no stable isotope, so this crystal is radioactive.", "The gap in r²SCAN is typically 20 to 30% too narrow, by our tests."], "values": {"formation_energy_eV_per_atom": -3.087, "energy_above_hull_meV_per_atom": 0, "cohesive_energy_eV_per_atom": 6.16, "band_gap_eV": 3.7, "gap_is_direct": false, "least_direct_gap_eV": 3.99, "density_g_per_cm3": 8.32, "volume_Å3_per_atom": 17.23, "magnetic_order": "none", "formation_energy_with_spin_orbit_eV_per_atom": -3.082, "band_gap_with_spin_orbit_eV": 3.68, "least_direct_gap_with_spin_orbit_eV": 3.95, "dimensions_of_bonding": 3, "is_polar": false, "nearest_neighbours_Å": {"O–O": 1.49, "Ac–O": 2.5}, "neighbours": {"Ac": "8 O at 2.50 to 2.77 Å", "O1": "4 Ac (3 at 2.50 and 1 at 2.53 Å)", "O2": "1 O at 1.49 Å and 4 Ac (1 at 2.68, 2 at 2.75 and 1 at 2.77 Å)"}, "shortest_distances_of_other_pairs_Å": {"Ac–Ac": 3.99}, "lowest_mixture_of_other_formulas": [{"formula": "Ac2O3", "space_group": "P-3m1", "share_of_atoms": 0.833, "formation_energy_eV_per_atom": -3.6, "structure_is_from": "the Materials Project"}, {"formula": "O2", "space_group": "C2/m", "share_of_atoms": 0.167, "formation_energy_eV_per_atom": -0.028, "structure_is_from": "the Materials Project"}], "energy_above_that_mixture_meV_per_atom": -83}, "structure": {"cell": {"a": 7.056, "b": 4.277, "c": 6.908, "beta": 97.45}, "sites": [["Ac", "4i", 0.1999, 0, 0.2326], ["O", "4i", 0.1545, 0, 0.863], ["O", "4i", 0.4307, 0, 0.5729]], "relaxed_in": "r²SCAN", "before_relaxation": {"source": "a calculated one from the Alexandria database", "space_group": "C2/m", "cell": {"a": 7.073, "b": 4.287, "c": 6.951, "beta": 97.52}, "sites": [["Ac", "4i", 0.2002, 0, 0.2318], ["O", "4i", 0.1542, 0, 0.8635], ["O", "4i", 0.4292, 0, 0.5726]]}}, "notes_on_the_results": {"notes": ["Through its 8 O, Ac shares edges with 12 Ac.", "Learned potentials relaxed some other structures of this formula and put them higher, and DFT didn't calculate them. The nearest is in space group Fm-3m, and is estimated to lie about 100 meV per atom higher.", "The relaxed crystal is itself among the listed phases, one built by analogy with a form of NdO₂.", "No moments survive from a start with parallel spins.", "The band gap is indirect, from a point near k = (0.67, 0, 0.33) to a point near k = (0.16, 0, −0.31). The least direct gap lies at a point near k = (0.2, 0, −0.2). Here k is in the reciprocal axes of the conventional cell."]}, "run_times": {"relaxation_and_ground_state": ["The learned potential PET-MAD, first guess at the structure, which DFT may not use (6 atoms): 10 s on 4 vCPUs (Intel Xeon).", "r²SCAN single point, 3 runs (6 atoms): from 5 s (64 k-points) to 14 s (384 k-points) on 4 vCPUs (AMD EPYC), summing to 32 s.", "r²SCAN relaxation (6 atoms, 96 k-points, 11 steps): 49 s on 4 vCPUs (AMD EPYC).", "r²SCAN single point with band energies, 3 runs (6 atoms, 96 k-points): from 7 s (bands at 11 k-points) to 15 s (bands at 163 k-points) on 4 vCPUs, summing to 30 s.", "r²SCAN+SOC single point with band energies (6 atoms, 64 k-points, bands at 14 k-points): 27 s on 4 vCPUs (AMD EPYC).", "Together these used 9.9 vCPU-minutes."]}}